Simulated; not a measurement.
{"formula": "SbBO4", "space_group": "I4_1/amd", "property": "refractive index and optical absorption", "method": {"name": "r²SCAN by independent particles, moved to HSE06's gap, without excitons, local fields, phonons or spin–orbit coupling", "program": "dft", "known_error": "In our tests on 54 crystals with direct gaps over 1.2 eV, it missed the refractive index measured below the gap by 3% on average, while Abbe numbers were about a quarter too high, and absorption near the edge was often only half the measured."}, "notes": ["If p, d or f levels of Sb form a band edge, spin–orbit coupling mixes them, which can brighten a weak or forbidden transition, though not one that parity forbids, and can shrink the spread between polarisations.", "The onsets share the error of HSE06's gap. In our tests on 31 oxides and halides of Zn, Cd, Ga, In, Ge, Sn or Sb, HSE06's gap was nearly always narrower than the measured one, by 0.55 eV on average.", "The remaining notes are on the crystal's structure and ground state.", "The gap in r²SCAN is typically 20 to 30% too narrow, by our tests."], "values": {"refractive_index_at_long_wavelengths": 1.95, "electronic_permittivity": 3.81, "refractive_index_at_589_nm": 1.99, "birefringence_at_long_wavelengths": 0.008, "birefringence_at_589_nm": 0.001, "abbe_number": 40, "onset_of_direct_absorption_at_1_per_μm_eV": 4.48, "onset_above_band_gap_eV": 0.96, "onset_of_direct_absorption_at_10_per_μm_eV": 5.17, "direct_absorption_at_589_nm_per_μm": 0, "efficiency_of_an_ideal_solar_cell_0.5_μm_thick_by_direct_absorption_percent": 0.0}, "structure": {"origin_choice": 2, "cell": {"a": 6.235, "c": 5.546}, "sites": [["Sb", "4a", 0, 0.75, 0.125], ["B", "4b", 0, 0.25, 0.375], ["O", "16h", 0, 0.0735, 0.1973]], "relaxed_in": "r²SCAN", "starting_structure": "a calculated one from the Open Quantum Materials Database"}, "ground_state": {"method": "r²SCAN", "program": "dft", "energy_above_hull_meV_per_atom": 91, "magnetic_order": "none"}, "notes_on_the_results": {"notes": ["Every transition is moved up by 1.13 eV, which makes the least direct gap 3.56 eV, as in HSE06. The band gap in HSE06 is 3.52 eV, and without phonons nothing is absorbed between the two.", "The transition across r²SCAN's least direct gap, at Γ, is forbidden or nearly so: its Kane energy 2|p|²/m is under 0.01 eV. The first transition at that point whose mean Kane energy is 1 eV or more lies 0.91 eV higher.", "Direct absorption that is under 1 per μm, but can still matter in a thick piece, begins at the least direct gap of 3.56 eV.", "Some polarisation reaches 1 per μm at 4.47 eV, and at 4.93 eV all of them do, a spread of 0.46 eV. By axis, it is first reached at 4.47 eV across c and 4.93 eV along c.", "Up to 11 eV, the mean ε₂, smoothed by 0.1 eV, has peaks of 2.7 at 6.4 eV and 2.4 at 8.9 eV."]}, "run_times": {"this_property": ["HSE06 single point with band energies (12 atoms, 5×5×5 k-mesh, bands at 2 k-points): 23 s on 16 vCPUs (Intel Xeon).", "r²SCAN single point with independent-particle optics (12 atoms, 192 k-points, 71 bands, k·p interpolation between the k-points): 30 s on 4 vCPUs (Intel Xeon).", "r²SCAN single point with independent-particle optics (12 atoms, 192 k-points, 1 k-point for the optics, 16 empty bands): 15 s on 4 vCPUs (Intel Xeon).", "Together these used 9.1 vCPU-minutes."]}}